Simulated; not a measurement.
{"formula": "SrSnB2S6", "space_group": "R-3", "property": "lattice thermal conductivity", "of": {"temperature_K": 300}, "method": {"name": "the phonons' Boltzmann equation with three-phonon, four-phonon and isotope scattering, and wave-like tunnelling between branches, on forces from r²SCAN", "program": "The DFT code, phono3py 4.13 and FourPhonon 1.3, with our own scripts for the force constants", "known_error": "In our test of r²SCAN near 300 K on 44 crystals that are bonded in three dimensions, it lay typically 13% above single crystals' measured values and 50% above polycrystals', and one in ten was off by a factor of 2."}, "notes": ["The crystal is taken as perfectly ordered, and any mixing of its elements on one kind of site, as in a solid solution, would usually lower the conductivity, and greatly if their masses differ widely.", "The conductivity is a mean over directions, for the perfect lattice as it is at 0 K, whether or not that survives to this temperature.", "The force constants were fitted to the forces in 142 randomly displaced supercells, with Born charges found by perturbation theory with r²SCAN.", "The strongest bonds set the cubic forces' share, which says little of a loosely held atom.", "The carriers' medians are weighted by the heat that each mode carries, and that of the free path needn't be the product of the other two. These medians follow whichever modes still carry the heat, so more scattering can raise them.", "Branches are counted from the lowest at each wavevector.", "The phonons' mesh has 1,089 wavevectors, and a listed mode's share of the heat is that of all its equivalent wavevectors together. The modes nearest Γ also stand for the longer waves that the mesh misses, so their shares, and those of the lowest frequencies, depend on the mesh. The four-phonon rates are sampled at random, so the lifetime and share of a mode that is scattered mostly that way can be far off.", "Tunnelling between branches is in the conductivity, and is left out of the shares of the heat and of the medians.", "Wavevectors q are in the reciprocal axes of the conventional cell.", "The values leave out spin–orbit coupling.", "The remaining notes are on the crystal's structure and ground state.", "The gap in r²SCAN is typically 20 to 30% too narrow, by our tests."], "values": {"conductivity_W_per_m_K": 1.4, "conductivity_by_axis_W_per_m_K": {"a": 1.6, "b": 1.6, "c": 1.1}, "isotopically_pure_conductivity_W_per_m_K": 1.4, "conductivity_in_100_nm_grains_W_per_m_K": 1.1, "conductivity_by_axis_within_one_100_nm_grain_W_per_m_K": {"a": 1.2, "b": 1.2, "c": 0.84}, "frequency_below_which_heat_is_carried_in_100_nm_grains_cm-1": {"50%": 49, "90%": 126}, "percent_of_heat_by_the_lowest_three_branches_in_100_nm_grains": 64, "lattice_thermal_diffusivity_mm2_per_s": 0.94, "isochoric_heat_capacity_MJ_per_m3_K": 1.5, "heat_carriers": {"median_free_path_nm": 18, "median_speed_km_per_s": 2.4, "median_lifetime_ps": 7.2, "percent_of_heat_capacity_that_carries_half_the_heat": 0.58}, "frequency_below_which_heat_is_carried_cm-1": {"50%": 37, "90%": 113}, "percent_of_heat_by_frequency_cm-1": {"0 to 20": 17, "20 to 40": 38, "40 to 60": 13, "60 to 80": 12, "80 to 100": 6, "100 to 120": 5, "120 to 140": 2, "140 to 160": 1, "over 160": 5}, "percent_of_heat_by_branch": {"1": 20, "2": 27, "3": 27, "4": 5, "5": 4, "6": 4, "7 to 30": 14}, "modes_that_carry_the_most_heat": [{"branch": 3, "at": "q = (1/11, 0, 0)", "equivalent_wavevectors": 6, "frequency_cm-1": 33, "speed_km_per_s": 5.6, "lifetime_ps": 21, "percent_of_heat": 10.0}, {"branch": 2, "at": "q = (1/11, 0, 0)", "equivalent_wavevectors": 6, "frequency_cm-1": 19, "speed_km_per_s": 3.3, "lifetime_ps": 34, "percent_of_heat": 5.8}, {"branch": 3, "at": "q = (0, 0, 1/3)", "equivalent_wavevectors": 2, "frequency_cm-1": 22, "speed_km_per_s": 4.1, "lifetime_ps": 56, "percent_of_heat": 5.0}, {"branch": 3, "at": "q = (0, 1/11, 1/3)", "equivalent_wavevectors": 6, "frequency_cm-1": 37, "speed_km_per_s": 4.8, "lifetime_ps": 10.0, "percent_of_heat": 3.1}, {"branch": 1, "at": "q = (0, 1/11, 1/3)", "equivalent_wavevectors": 6, "frequency_cm-1": 19, "speed_km_per_s": 2.5, "lifetime_ps": 38, "percent_of_heat": 3.0}, {"branch": 1, "at": "q = (1/11, 0, 1/3)", "equivalent_wavevectors": 6, "frequency_cm-1": 18, "speed_km_per_s": 2.4, "lifetime_ps": 33, "percent_of_heat": 2.5}, {"branch": 2, "at": "q = (1/11, 0, 1/3)", "equivalent_wavevectors": 6, "frequency_cm-1": 19, "speed_km_per_s": 2.7, "lifetime_ps": 26, "percent_of_heat": 2.5}, {"branch": 2, "at": "q = (0, 1/11, 1/3)", "equivalent_wavevectors": 6, "frequency_cm-1": 23, "speed_km_per_s": 3.4, "lifetime_ps": 15, "percent_of_heat": 2.2}], "heat_capacity_weighted_anharmonic_linewidth_percent_of_frequency": 3.5, "cubic_forces_at_classical_thermal_displacements_percent_of_harmonic": 18, "four_phonon_percent_of_heat_carrying_phonons_scattering": 22, "tunnelling_percent_of_conductivity": 15}, "structure": {"cell": {"a": 6.119, "c": 20.93}, "sites": [["Sr", "3a", 0, 0, 0], ["Sn", "3b", 0, 0, 0.5], ["B", "6c", 0, 0, 0.2339], ["S", "18f", 0.019, 0.3045, 0.2393]], "relaxed_in": "r²SCAN", "starting_structure": "a calculated one from the Open Quantum Materials Database"}, "ground_state": {"method": "r²SCAN", "program": "dft", "energy_above_hull_meV_per_atom": 85, "magnetic_order": "none"}, "notes_on_the_results": {"notes": ["The conductivity would be 27% higher without four-phonon scattering, and unchanged in the relaxation-time approximation.", "Our own correction for the longest sound waves, which phono3py's mesh samples poorly, gives 13% of the conductivity.", "The grains' walls are taken to scatter every phonon. The conductivity in grains includes 0.21 W/(m K) of tunnelling, which was calculated again with the walls' scattering added to the modes' widths. The values by axis within one grain include tunnelling.", "Tunnelling isn't calculated again for the mean values without four-phonon scattering and with one isotope of each element, but is held at 0.21 W/(m K).", "By the fitted force constants, the lowest optical mode at Γ is 51 cm⁻¹, with 61% of its kinetic energy on S and 32% on Sr; and the lowest mode of the waves that double the cell, at q = (0, 1/2, 1), is 36 cm⁻¹, with 47% of its kinetic energy on Sr, 30% on Sn and 22% on S. Under 40 cm⁻¹ the fit can be off by tens of cm⁻¹, and can hide a weak instability. A mode can be low because its atoms are heavy, so these shares needn't show which atom is held most loosely.", "A separate calculation of its harmonic spectrum, by frozen waves, found no imaginary mode at its own wavevectors."]}, "run_times": {"this_property": ["Drawing of randomly displaced supercells: 2 s on 4 vCPUs (AMD EPYC).", "r²SCAN single point, 112 runs: from 5 s (40 atoms, 9 k-points) to 26 s (50 atoms, 9 k-points) on 16 vCPUs, summing to 26 min.", "r²SCAN single point, 34 runs: from 18 s (30 atoms, 9 k-points) to 28 s (40 atoms, 6 k-points) on 4 vCPUs (Intel Xeon), summing to 14 min.", "r²SCAN DFPT permittivity and Born charges with their ground state (10 atoms, 81 k-points, further k-points of its own for the field's response): 38 s on 16 vCPUs (Intel Xeon).", "phono3py and FourPhonon, phonon Boltzmann transport with three-phonon scattering and randomly sampled four-phonon processes, after a fit of force constants to given forces (10 atoms, 1,089 three-phonon q-points): 4.0 min on 16 vCPUs (AMD EPYC).", "Together these used 9.0 vCPU-hours."]}}